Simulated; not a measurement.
{"formula": "HfTiRuRh", "space_group": "F-43m", "property": "Bader charges", "method": {"name": "r²SCAN, with Bader's analysis of the density", "program": "our DFT code", "known_error": "In our tests on over 100 crystals, our DFT code's and VASP's mean charges of an element differed by 0.01 e in the median, and by about 0.3 e at most, in perchlorates, where our DFT code's match a calculation with all the electrons."}, "notes": ["A Bader charge is not an oxidation state: in a salt it's usually smaller, and in an alloy it also counts how the atoms share the space.", "Our own script averages the atoms' charges, and gives any maximum of the density on a bond between two like atoms of a non-metal or metalloid to those atoms.", "Electrons between the atoms, as in an electride, count as an atom's unless the density has a maximum there.", "The values leave out spin–orbit coupling."], "structure": {"cell": {"a": 6.326}, "sites": [["Hf", "4a", 0, 0, 0], ["Ti", "4b", 0.5, 0.5, 0.5], ["Ru", "4c", 0.25, 0.25, 0.25], ["Rh", "4d", 0.75, 0.75, 0.75]], "relaxed_in": "r²SCAN", "starting_structure": "a calculated one from the Alexandria database"}, "values": {"mean_charges_e": {"Hf": 1.58, "Ti": 1.44, "Ru": -1.51, "Rh": -1.51}, "mean_basin_volumes_Å3": {"Hf": 12.6, "Ti": 9.8, "Ru": 20.7, "Rh": 20.1}}, "ground_state": {"method": "r²SCAN", "program": "our DFT code", "energy_above_hull_meV_per_atom": 97, "magnetic_order": "none"}, "run_times": {"this_property": ["Our DFT code, r²SCAN single point with Bader charges (4 atoms, 15×15×15 k-mesh): 22 s on 4 vCPUs (Intel Xeon)."]}}